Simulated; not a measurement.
{"formula": "Li2ZnGe", "space_group": "F-43m", "property": "an insulator's gap by self-consistent GW, the same whatever the starting functional", "method": {"name": "QSGW, starting from the crystal as relaxed in r²SCAN", "program": "VASP 6.6.1; our DFT code", "as_run": ["QSGW, by VASP on top of our DFT code's G₀W₀, on the structure that r²SCAN relaxed in our DFT code, without spin–orbit coupling or phonons. Starting from HSE06, the levels and orbitals are iterated in both G and the screening."], "by_quantity": ["band gap, least direct gap: QSGW"], "in_general": "Quasiparticle self-consistent GW iterates the levels and orbitals until they reproduce themselves, so it doesn't depend on the starting functional. Its screening lacks the attraction between electrons and holes and is too weak, so its gaps were 0.55 eV wider than measured ones on average over 154 crystals (Großmann and colleagues, 2025). Spin–orbit coupling and phonons, which both narrow gaps, are left out. Our DFT code calculates the first step and VASP the further cycles. Our own scripts extrapolate the first step in plane waves and k-points, add the cycles' change, corrected for their coarse mesh, and interpolate onto denser bands."}, "notes": ["QSGW, by VASP on top of our DFT code's G₀W₀, on the structure that r²SCAN relaxed in our DFT code, without spin–orbit coupling or phonons. Starting from HSE06, the levels and orbitals are iterated in both G and the screening."], "values": {"band_gap_by_QSGW_in_eV": 0.51, "least_direct_gap_by_QSGW_in_eV": 1.4}, "structure": {"cell": {"a": 6.099}, "sites": [["Li", "4a", 0, 0, 0], ["Li", "4c", 0.25, 0.25, 0.25], ["Zn", "4b", 0.5, 0.5, 0.5], ["Ge", "4d", 0.75, 0.75, 0.75]], "relaxed_in": "r²SCAN", "starting_structure": "a measured one from the Crystallography Open Database"}, "notes_on_the_results": {"notes": ["Band gap by QSGW: 0.51 eV, indirect, from Γ to X. The least direct gap is 1.40 eV, at Γ.", "Between the two edge states HSE06 gives a gap of 0.36 eV, one step of GW from it gives 0.46 and QSGW gives 0.51."], "on_the_method": {"caveats": ["The numerical error is about ±0.10 eV, its largest part from the first step's extrapolations."], "uncertainty_of_the_calculation": {"band gap": "0.1 eV"}}}, "run_times": {"this_calculation": ["Our DFT code, G₀W₀@HSE06 quasiparticle energies with their ground state, 3 runs (4 atoms, 145 bands, 100 eV screening cutoff): from 4 s (2×2×2 k-mesh) to 32 s (7×7×7 k-mesh) on 4 vCPUs (AMD EPYC), summing to 50 s.", "Our DFT code, G₀W₀@HSE06 quasiparticle energies with their ground state, 3 runs (4 atoms, 2×2×2 k-mesh): from 10 s (1,050 bands, 400 eV screening cutoff) to 16 s (1,912 bands, 600 eV screening cutoff) on 16 vCPUs, summing to 41 s.", "Our DFT code, r²SCAN single point with band energies, 2 runs (4 atoms, 7×7×7 k-mesh): 3 s (bands at 25 k-points) and 3 s (bands at 2 k-points) on 4 vCPUs (AMD EPYC)."]}}